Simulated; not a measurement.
{"formula": "Cs2KBP2", "space_group": "C2/m", "property": "electric field gradients and quadrupole couplings", "method": {"name": "r²SCAN+rVV10", "program": "dft", "known_error": "In our tests on 74 crystals, 83 quadrupole couplings of various elements lay typically 10% from the measured ones, and within 25% four times in five, though small ones can be far off."}, "notes": ["The gradients are for atoms at rest. Vzz is the tensor's principal value of largest size. A coupling is the size of eQVzz/h, for the isotope's tabulated quadrupole moment Q (Stone, IAEA, INDC(NDS)-0833, 2021). A site's number counts its element's sites in the structure's order.", "The remaining notes are on the crystal's structure and ground state.", "The gap in r²SCAN+rVV10 is typically 20 to 30% too narrow, by our tests."], "caution": "Some of these results are doubtful; see the notes after them.", "structure": {"cell": {"a": 13.274, "b": 5.456, "c": 13.108, "beta": 119.03}, "sites": [["Cs", "4i", 0.3213, 0, 0.4083], ["Cs", "4i", 0.4846, 0, 0.8202], ["K", "4i", 0.2032, 0, 0.8643], ["B", "2a", 0, 0, 0], ["B", "2c", 0, 0, 0.5], ["P", "4i", 0.0288, 0, 0.3812], ["P", "4i", 0.1523, 0, 0.085]], "relaxed_in": "r²SCAN+rVV10", "starting_structure": "a calculated one from the Alexandria database"}, "values": {"sites": {"Cs1": {"Vzz_1e21_V_per_m2": -2.07, "asymmetry": 0.08, "isotope": "133Cs", "quadrupole_coupling_size_MHz": 0.171, "highest_NQR_line_MHz": 0.037}, "Cs2": {"Vzz_1e21_V_per_m2": 11.8, "asymmetry": 0.28, "isotope": "133Cs", "quadrupole_coupling_size_MHz": 0.979, "highest_NQR_line_MHz": 0.208}, "K": {"Vzz_1e21_V_per_m2": -1.2, "asymmetry": 0.88, "isotope": "39K", "quadrupole_coupling_size_MHz": 1.75, "highest_NQR_line_MHz": 0.982}, "B1": {"Vzz_1e21_V_per_m2": -2.94, "asymmetry": 0.03, "Vzz_axis": "towards a neighbouring P", "isotope": "11B", "quadrupole_coupling_size_MHz": 2.89, "highest_NQR_line_MHz": 1.44}, "B2": {"Vzz_1e21_V_per_m2": -2.96, "asymmetry": 0.05, "Vzz_axis": "towards a neighbouring P", "isotope": "11B", "quadrupole_coupling_size_MHz": 2.9, "highest_NQR_line_MHz": 1.45}, "P1": {"Vzz_1e21_V_per_m2": -1.72, "asymmetry": 0.24}, "P2": {"Vzz_1e21_V_per_m2": -1.19, "asymmetry": 0.17}}}, "ground_state": {"method": "r²SCAN+rVV10", "program": "dft", "energy_above_hull_meV_per_atom": 14, "magnetic_order": "none"}, "notes_on_the_results": {"notes": ["By Löwdin's projections, B1's p orbital along the axis of Vzz holds 0.99 electrons, and the two across it 0.72 each on average; B2's p orbital along the axis of Vzz holds 1.00 electrons, and the two across it 0.72 each on average. These counts move charge from anions to cations, so they compare only between sites with like neighbours, and to about 0.03 electron. In our tests such counts followed large changes of a gradient, but not always those of about 10%.", "Where the asymmetry is near 1, Vzz's sign and axis say little."]}, "run_times": {"this_property": ["r²SCAN+rVV10 single point with electric field gradients (12 atoms, 120 k-points): 18 s on 16 vCPUs (Intel Xeon).", "r²SCAN+rVV10 single point (12 atoms, 120 k-points): 15 s on 16 vCPUs (Intel Xeon).", "Together these used 8.8 vCPU-minutes."]}}